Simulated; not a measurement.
{"series": "On amorphous HfF₄, AlL₃ hands one L to one Hf atom, and leaves with one of the surface's halogen atoms", "what_changes": "the ligand L", "about": "These values are gathered from the members' own records, and the series may have further members that aren't given here. A pair of members is compared in the methods that have both. The methods disagree on it if two put it in opposite orders, each by more than any stated margin, and it's otherwise too close to tell if one is within that margin. Signs are counted likewise. A percentage is null where the mean size is within the margin. Agreement between methods doesn't show that they're right.", "quantities": [{"quantity": "the barrier from the lowest earlier minimum on the surface to the saddle, in eV", "methods_and_checks": ["A model of a step in thermal atomic layer etching. Materials and reagents are varied systematically, so this pair needn't be a known or workable etch. A star marks what is bound to the surface. Each gas is the one written molecule, though some would condense or form dimers, as those of Al and Ga do strongly. Plane-wave PAW DFT on slabs in the DFT code, with no zero-point terms. A learned potential proposed the structures, r²SCAN+rVV10 converged them, and any other method is a single point on those. This sort missed our check against the temperatures at which chlorosilanes begin to exchange Cl for F on fluoride powders, which tests only an order. Over 14 cases, the path's highest point over the free reagent in r²SCAN+rVV10 put 16 of 22 like pairs (73%) in the measured order, where the mark was 75% and chance gives 50%. No other reagent or sort of surface was tested. Si(CH₃)₄, which doesn't react, lay above SiCl₄ on 5 of the 5 fluorides that have both values, where the mark was 5 of 6. No single step's measured barrier was found. RPBE has no dispersion term, so can put a state that dispersion binds, as it does a large adsorbed molecule, far too high. The methods' agreement is therefore also counted without it. A search with twice the effort and another seed led DFT to a highest saddle or a product over 0.1 eV lower in 8 of 28 repeated cases (by up to 1.19 eV), and to another sort of outcome in 3. On bare oxides alone, it found a lower one in 4 of 7. "], "members": [{"member": "CH₃", "note": "F* + Al(CH₃)₃ → CH₃* + AlF(CH₃)₂. Al goes to a terminal F of the same Hf atom. The Al–F bond is already made at the path's start, and its forming may have a barrier. In r²SCAN+rVV10 this path's own products lie 1.7 eV above the saddle. Its own record lists a doubt.", "r²SCAN+rVV10": 0.04, "HSE06-D3(BJ)": 0.04, "rev-vdW-DF2": 0.03, "RPBE": 0.06, "ωB97M-V": -0.01}, {"member": "C₂H₅", "note": "F* + Al(C₂H₅)₃ → C₂H₅* + AlF(C₂H₅)₂. Al goes to a terminal F of the same Hf atom. The Al–F bond is already made at the path's start, and its forming may have a barrier. In r²SCAN+rVV10 this path's own products lie 1.6 eV above the saddle. Its own record lists a doubt.", "r²SCAN+rVV10": 0.08, "HSE06-D3(BJ)": 0.07, "rev-vdW-DF2": 0.07, "RPBE": 0.0, "ωB97M-V": 0.05}], "agreement": {"margin": 0.03, "all methods but RPBE": {"on_each_member's_sign": {"agree": 1, "disagree": 0, "too_close_to_tell": 1}, "on_each_pair's_order": {"agree": 0, "disagree": 0, "too_close_to_tell": 1}}, "all methods": {"on_each_member's_sign": {"agree": 0, "disagree": 0, "too_close_to_tell": 2}, "on_each_pair's_order": {"agree": 0, "disagree": 1}}, "HSE06-D3(BJ) against r²SCAN+rVV10": {"on_each_member's_sign": {"agree": 2, "disagree": 0}, "on_each_pair's_order": {"agree": 0, "disagree": 0, "too_close_to_tell": 1}, "mean_difference": -0.005, "mean_absolute_difference_as_percent_of_the_mean_size": 8.3, "mean_absolute_difference_in_changes_between_members_as_percent_of_their_mean_size": 25.0}, "rev-vdW-DF2 against r²SCAN+rVV10": {"on_each_member's_sign": {"agree": 1, "disagree": 0, "too_close_to_tell": 1}, "on_each_pair's_order": {"agree": 1, "disagree": 0}, "mean_difference": -0.01, "mean_absolute_difference_as_percent_of_the_mean_size": 16.7, "mean_absolute_difference_in_changes_between_members_as_percent_of_their_mean_size": 0.0}, "ωB97M-V against r²SCAN+rVV10": {"on_each_member's_sign": {"agree": 1, "disagree": 0, "too_close_to_tell": 1}, "on_each_pair's_order": {"agree": 1, "disagree": 0}, "mean_difference": -0.04, "mean_absolute_difference_as_percent_of_the_mean_size": 66.7, "mean_absolute_difference_in_changes_between_members_as_percent_of_their_mean_size": 50.0}, "RPBE against r²SCAN+rVV10": {"on_each_member's_sign": {"agree": 1, "disagree": 0, "too_close_to_tell": 1}, "on_each_pair's_order": {"agree": 0, "disagree": 1}, "mean_difference": -0.03, "mean_absolute_difference_as_percent_of_the_mean_size": 83.3, "mean_absolute_difference_in_changes_between_members_as_percent_of_their_mean_size": 250.0}}}, {"quantity": "the largest rise on the whole way from the reactants to the products, any desorption included, in eV", "methods_and_checks": ["A model of a step in thermal atomic layer etching. Materials and reagents are varied systematically, so this pair needn't be a known or workable etch. A star marks what is bound to the surface. Each gas is the one written molecule, though some would condense or form dimers, as those of Al and Ga do strongly. Plane-wave PAW DFT on slabs in the DFT code, with no zero-point terms. A learned potential proposed the structures, r²SCAN+rVV10 converged them, and any other method is a single point on those. This sort missed our check against the temperatures at which chlorosilanes begin to exchange Cl for F on fluoride powders, which tests only an order. Over 14 cases, the path's highest point over the free reagent in r²SCAN+rVV10 put 16 of 22 like pairs (73%) in the measured order, where the mark was 75% and chance gives 50%. No other reagent or sort of surface was tested. Si(CH₃)₄, which doesn't react, lay above SiCl₄ on 5 of the 5 fluorides that have both values, where the mark was 5 of 6. No single step's measured barrier was found. RPBE has no dispersion term, so can put a state that dispersion binds, as it does a large adsorbed molecule, far too high. The methods' agreement is therefore also counted without it. A search with twice the effort and another seed led DFT to a highest saddle or a product over 0.1 eV lower in 8 of 28 repeated cases (by up to 1.19 eV), and to another sort of outcome in 3. On bare oxides alone, it found a lower one in 4 of 7. "], "members": [{"member": "CH₃", "note": "F* + Al(CH₃)₃ → CH₃* + AlF(CH₃)₂. Al goes to a terminal F of the same Hf atom. The Al–F bond is already made at the path's start, and its forming may have a barrier. In r²SCAN+rVV10 this path's own products lie 1.7 eV above the saddle. In r²SCAN+rVV10 it is the leaving molecule's desorption (with any later settling of the surface), after the exchange, from the most strongly bound state that a separate search found, into which no path was calculated. Along the path alone it's 1.85 eV. Its own record lists a doubt.", "r²SCAN+rVV10": 1.97, "HSE06-D3(BJ)": 1.79, "rev-vdW-DF2": 1.56, "RPBE": 0.64, "ωB97M-V": 1.96}, {"member": "C₂H₅", "note": "F* + Al(C₂H₅)₃ → C₂H₅* + AlF(C₂H₅)₂. Al goes to a terminal F of the same Hf atom. The Al–F bond is already made at the path's start, and its forming may have a barrier. In r²SCAN+rVV10 this path's own products lie 1.6 eV above the saddle. In r²SCAN+rVV10 it is the leaving molecule's desorption (with any later settling of the surface), after the exchange, from the most strongly bound state that a separate search found, into which no path was calculated. Along the path alone it's 2.03 eV. It runs up to products 0.2 eV above their lowest form. Its own record lists a doubt.", "r²SCAN+rVV10": 2.2, "HSE06-D3(BJ)": 2.07, "rev-vdW-DF2": 1.78, "RPBE": 0.5, "ωB97M-V": 2.16}], "agreement": {"margin": 0.03, "all methods but RPBE": {"on_each_member's_sign": {"agree": 2, "disagree": 0}, "on_each_pair's_order": {"agree": 1, "disagree": 0}}, "all methods": {"on_each_member's_sign": {"agree": 2, "disagree": 0}, "on_each_pair's_order": {"agree": 0, "disagree": 1}}, "HSE06-D3(BJ) against r²SCAN+rVV10": {"on_each_member's_sign": {"agree": 2, "disagree": 0}, "on_each_pair's_order": {"agree": 1, "disagree": 0}, "mean_difference": -0.155, "mean_absolute_difference_as_percent_of_the_mean_size": 7.4, "mean_absolute_difference_in_changes_between_members_as_percent_of_their_mean_size": 21.7}, "rev-vdW-DF2 against r²SCAN+rVV10": {"on_each_member's_sign": {"agree": 2, "disagree": 0}, "on_each_pair's_order": {"agree": 1, "disagree": 0}, "mean_difference": -0.415, "mean_absolute_difference_as_percent_of_the_mean_size": 19.9, "mean_absolute_difference_in_changes_between_members_as_percent_of_their_mean_size": 4.3}, "ωB97M-V against r²SCAN+rVV10": {"on_each_member's_sign": {"agree": 2, "disagree": 0}, "on_each_pair's_order": {"agree": 1, "disagree": 0}, "mean_difference": -0.025, "mean_absolute_difference_as_percent_of_the_mean_size": 1.2, "mean_absolute_difference_in_changes_between_members_as_percent_of_their_mean_size": 13.0}, "RPBE against r²SCAN+rVV10": {"on_each_member's_sign": {"agree": 2, "disagree": 0}, "on_each_pair's_order": {"agree": 0, "disagree": 1}, "mean_difference": -1.52, "mean_absolute_difference_as_percent_of_the_mean_size": 72.7, "mean_absolute_difference_in_changes_between_members_as_percent_of_their_mean_size": 160.9}}}, {"quantity": "the saddle's energy from the gas, in eV", "methods_and_checks": ["A model of a step in thermal atomic layer etching. Materials and reagents are varied systematically, so this pair needn't be a known or workable etch. A star marks what is bound to the surface. Each gas is the one written molecule, though some would condense or form dimers, as those of Al and Ga do strongly. Plane-wave PAW DFT on slabs in the DFT code, with no zero-point terms. A learned potential proposed the structures, r²SCAN+rVV10 converged them, and any other method is a single point on those. This sort missed our check against the temperatures at which chlorosilanes begin to exchange Cl for F on fluoride powders, which tests only an order. Over 14 cases, the path's highest point over the free reagent in r²SCAN+rVV10 put 16 of 22 like pairs (73%) in the measured order, where the mark was 75% and chance gives 50%. No other reagent or sort of surface was tested. Si(CH₃)₄, which doesn't react, lay above SiCl₄ on 5 of the 5 fluorides that have both values, where the mark was 5 of 6. No single step's measured barrier was found. RPBE has no dispersion term, so can put a state that dispersion binds, as it does a large adsorbed molecule, far too high. The methods' agreement is therefore also counted without it. A search with twice the effort and another seed led DFT to a highest saddle or a product over 0.1 eV lower in 8 of 28 repeated cases (by up to 1.19 eV), and to another sort of outcome in 3. On bare oxides alone, it found a lower one in 4 of 7. "], "members": [{"member": "CH₃", "note": "F* + Al(CH₃)₃ → CH₃* + AlF(CH₃)₂. Al goes to a terminal F of the same Hf atom. The Al–F bond is already made at the path's start, and its forming may have a barrier. In r²SCAN+rVV10 this path's own products lie 1.7 eV above the saddle. Its own record lists a doubt.", "r²SCAN+rVV10": -1.45, "HSE06-D3(BJ)": -1.41, "rev-vdW-DF2": -1.16, "RPBE": -0.26, "ωB97M-V": -1.44}, {"member": "C₂H₅", "note": "F* + Al(C₂H₅)₃ → C₂H₅* + AlF(C₂H₅)₂. Al goes to a terminal F of the same Hf atom. The Al–F bond is already made at the path's start, and its forming may have a barrier. In r²SCAN+rVV10 this path's own products lie 1.6 eV above the saddle. Its own record lists a doubt.", "r²SCAN+rVV10": -1.47, "HSE06-D3(BJ)": -1.45, "rev-vdW-DF2": -1.17, "RPBE": 0.0, "ωB97M-V": -1.44}], "agreement": {"margin": 0.03, "all methods but RPBE": {"on_each_member's_sign": {"agree": 2, "disagree": 0}, "on_each_pair's_order": {"agree": 0, "disagree": 0, "too_close_to_tell": 1}}, "all methods": {"on_each_member's_sign": {"agree": 1, "disagree": 0, "too_close_to_tell": 1}, "on_each_pair's_order": {"agree": 0, "disagree": 1}}, "HSE06-D3(BJ) against r²SCAN+rVV10": {"on_each_member's_sign": {"agree": 2, "disagree": 0}, "on_each_pair's_order": {"agree": 0, "disagree": 0, "too_close_to_tell": 1}, "mean_difference": 0.03, "mean_absolute_difference_as_percent_of_the_mean_size": 2.1, "mean_absolute_difference_in_changes_between_members_as_percent_of_their_mean_size": null}, "rev-vdW-DF2 against r²SCAN+rVV10": {"on_each_member's_sign": {"agree": 2, "disagree": 0}, "on_each_pair's_order": {"agree": 0, "disagree": 0, "too_close_to_tell": 1}, "mean_difference": 0.295, "mean_absolute_difference_as_percent_of_the_mean_size": 20.2, "mean_absolute_difference_in_changes_between_members_as_percent_of_their_mean_size": null}, "ωB97M-V against r²SCAN+rVV10": {"on_each_member's_sign": {"agree": 2, "disagree": 0}, "on_each_pair's_order": {"agree": 0, "disagree": 0, "too_close_to_tell": 1}, "mean_difference": 0.02, "mean_absolute_difference_as_percent_of_the_mean_size": 1.4, "mean_absolute_difference_in_changes_between_members_as_percent_of_their_mean_size": null}, "RPBE against r²SCAN+rVV10": {"on_each_member's_sign": {"agree": 1, "disagree": 0, "too_close_to_tell": 1}, "on_each_pair's_order": {"agree": 0, "disagree": 0, "too_close_to_tell": 1}, "mean_difference": 1.33, "mean_absolute_difference_as_percent_of_the_mean_size": 91.1, "mean_absolute_difference_in_changes_between_members_as_percent_of_their_mean_size": null}}}, {"quantity": "the adsorption energy, in eV", "methods_and_checks": ["A model of a step in thermal atomic layer etching. Materials and reagents are varied systematically, so this pair needn't be a known or workable etch. A star marks what is bound to the surface. Each gas is the one written molecule, though some would condense or form dimers, as those of Al and Ga do strongly. Plane-wave PAW DFT on slabs in the DFT code, with no zero-point terms. A learned potential proposed the structures, r²SCAN+rVV10 converged them, and any other method is a single point on those. This sort missed our check against the temperatures at which chlorosilanes begin to exchange Cl for F on fluoride powders, which tests only an order. Over 14 cases, the path's highest point over the free reagent in r²SCAN+rVV10 put 16 of 22 like pairs (73%) in the measured order, where the mark was 75% and chance gives 50%. No other reagent or sort of surface was tested. Si(CH₃)₄, which doesn't react, lay above SiCl₄ on 5 of the 5 fluorides that have both values, where the mark was 5 of 6. No single step's measured barrier was found. RPBE has no dispersion term, so can put a state that dispersion binds, as it does a large adsorbed molecule, far too high. The methods' agreement is therefore also counted without it. A search with twice the effort and another seed led DFT to a highest saddle or a product over 0.1 eV lower in 8 of 28 repeated cases (by up to 1.19 eV), and to another sort of outcome in 3. On bare oxides alone, it found a lower one in 4 of 7. "], "members": [{"member": "CH₃", "note": "F* + Al(CH₃)₃ → CH₃* + AlF(CH₃)₂. The gas is bound as an adduct, by its Al to the surface's F. Its own record lists a doubt.", "r²SCAN+rVV10": -1.49, "HSE06-D3(BJ)": -1.44, "rev-vdW-DF2": -1.19, "RPBE": -0.32, "ωB97M-V": -1.44}, {"member": "C₂H₅", "note": "F* + Al(C₂H₅)₃ → C₂H₅* + AlF(C₂H₅)₂. The gas is bound as an adduct, by its Al to the surface's F. Its own record lists a doubt.", "r²SCAN+rVV10": -1.55, "HSE06-D3(BJ)": -1.52, "rev-vdW-DF2": -1.24, "RPBE": 0.0, "ωB97M-V": -1.49}], "agreement": {"margin": 0.03, "all methods but RPBE": {"on_each_member's_sign": {"agree": 2, "disagree": 0}, "on_each_pair's_order": {"agree": 1, "disagree": 0}}, "all methods": {"on_each_member's_sign": {"agree": 1, "disagree": 0, "too_close_to_tell": 1}, "on_each_pair's_order": {"agree": 0, "disagree": 1}}, "HSE06-D3(BJ) against r²SCAN+rVV10": {"on_each_member's_sign": {"agree": 2, "disagree": 0}, "on_each_pair's_order": {"agree": 1, "disagree": 0}, "mean_difference": 0.04, "mean_absolute_difference_as_percent_of_the_mean_size": 2.6, "mean_absolute_difference_in_changes_between_members_as_percent_of_their_mean_size": 33.3}, "rev-vdW-DF2 against r²SCAN+rVV10": {"on_each_member's_sign": {"agree": 2, "disagree": 0}, "on_each_pair's_order": {"agree": 1, "disagree": 0}, "mean_difference": 0.305, "mean_absolute_difference_as_percent_of_the_mean_size": 20.1, "mean_absolute_difference_in_changes_between_members_as_percent_of_their_mean_size": 16.7}, "ωB97M-V against r²SCAN+rVV10": {"on_each_member's_sign": {"agree": 2, "disagree": 0}, "on_each_pair's_order": {"agree": 1, "disagree": 0}, "mean_difference": 0.055, "mean_absolute_difference_as_percent_of_the_mean_size": 3.6, "mean_absolute_difference_in_changes_between_members_as_percent_of_their_mean_size": 16.7}, "RPBE against r²SCAN+rVV10": {"on_each_member's_sign": {"agree": 1, "disagree": 0, "too_close_to_tell": 1}, "on_each_pair's_order": {"agree": 0, "disagree": 1}, "mean_difference": 1.36, "mean_absolute_difference_as_percent_of_the_mean_size": 89.5, "mean_absolute_difference_in_changes_between_members_as_percent_of_their_mean_size": 633.3}}}, {"quantity": "the reaction energy, in eV", "methods_and_checks": ["A model of a step in thermal atomic layer etching. Materials and reagents are varied systematically, so this pair needn't be a known or workable etch. A star marks what is bound to the surface. Each gas is the one written molecule, though some would condense or form dimers, as those of Al and Ga do strongly. Plane-wave PAW DFT on slabs in the DFT code, with no zero-point terms. A learned potential proposed the structures, r²SCAN+rVV10 converged them, and any other method is a single point on those. This sort missed our check against the temperatures at which chlorosilanes begin to exchange Cl for F on fluoride powders, which tests only an order. Over 14 cases, the path's highest point over the free reagent in r²SCAN+rVV10 put 16 of 22 like pairs (73%) in the measured order, where the mark was 75% and chance gives 50%. No other reagent or sort of surface was tested. Si(CH₃)₄, which doesn't react, lay above SiCl₄ on 5 of the 5 fluorides that have both values, where the mark was 5 of 6. No single step's measured barrier was found. RPBE has no dispersion term, so can put a state that dispersion binds, as it does a large adsorbed molecule, far too high. The methods' agreement is therefore also counted without it. A search with twice the effort and another seed led DFT to a highest saddle or a product over 0.1 eV lower in 8 of 28 repeated cases (by up to 1.19 eV), and to another sort of outcome in 3. On bare oxides alone, it found a lower one in 4 of 7. "], "members": [{"member": "CH₃", "note": "F* + Al(CH₃)₃ → CH₃* + AlF(CH₃)₂. Its own record lists a doubt.", "r²SCAN+rVV10": 0.22, "HSE06-D3(BJ)": 0.15, "rev-vdW-DF2": 0.16, "RPBE": 0.15, "ωB97M-V": 0.19}, {"member": "C₂H₅", "note": "F* + Al(C₂H₅)₃ → C₂H₅* + AlF(C₂H₅)₂. The surface after is in the lowest form that was found with the ligand on that atom, and not the path's own. r²SCAN+rVV10 chose that product, and in RPBE the path's own is lower. Its own record lists a doubt.", "r²SCAN+rVV10": -0.02, "rev-vdW-DF2": 0.07, "RPBE": 0.47, "HSE06-D3(BJ)": 0.03, "ωB97M-V": 0.02}], "agreement": {"margin": 0.03, "all methods but RPBE": {"on_each_member's_sign": {"agree": 1, "disagree": 0, "too_close_to_tell": 1}, "on_each_pair's_order": {"agree": 1, "disagree": 0}}, "all methods": {"on_each_member's_sign": {"agree": 1, "disagree": 0, "too_close_to_tell": 1}, "on_each_pair's_order": {"agree": 0, "disagree": 1}}, "HSE06-D3(BJ) against r²SCAN+rVV10": {"on_each_member's_sign": {"agree": 1, "disagree": 0, "too_close_to_tell": 1}, "on_each_pair's_order": {"agree": 1, "disagree": 0}, "mean_difference": -0.01, "mean_absolute_difference_as_percent_of_the_mean_size": 50.0, "mean_absolute_difference_in_changes_between_members_as_percent_of_their_mean_size": 50.0}, "rev-vdW-DF2 against r²SCAN+rVV10": {"on_each_member's_sign": {"agree": 1, "disagree": 0, "too_close_to_tell": 1}, "on_each_pair's_order": {"agree": 1, "disagree": 0}, "mean_difference": 0.015, "mean_absolute_difference_as_percent_of_the_mean_size": 62.5, "mean_absolute_difference_in_changes_between_members_as_percent_of_their_mean_size": 62.5}, "ωB97M-V against r²SCAN+rVV10": {"on_each_member's_sign": {"agree": 1, "disagree": 0, "too_close_to_tell": 1}, "on_each_pair's_order": {"agree": 1, "disagree": 0}, "mean_difference": 0.005, "mean_absolute_difference_as_percent_of_the_mean_size": 29.2, "mean_absolute_difference_in_changes_between_members_as_percent_of_their_mean_size": 29.2}, "RPBE against r²SCAN+rVV10": {"on_each_member's_sign": {"agree": 1, "disagree": 0, "too_close_to_tell": 1}, "on_each_pair's_order": {"agree": 0, "disagree": 1}, "mean_difference": 0.21, "mean_absolute_difference_as_percent_of_the_mean_size": 233.3, "mean_absolute_difference_in_changes_between_members_as_percent_of_their_mean_size": 233.3}}}]}